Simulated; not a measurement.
{"formula": "Ca6Pd5Cu", "space_group": "Immm", "property": "plasma frequency and Fermi velocity", "method": {"name": "r²SCAN", "program": "The DFT code and BoltzTraP2 26.3.1", "known_error": "In our tests on 28 metals, its plasma frequencies missed the measured ones by 13% in the median and were mostly too high, most of all in the magnets Fe and FeSn, at 1.7 and 2.6 times the measured."}, "notes": ["BoltzTraP2 interpolated the bands from 7201 irreducible k-points. The sums over the Fermi surface are at 300 K, without spin–orbit coupling. The plasma frequency is Drude's, unscreened. All electrons are taken to have one mean free path λ, which isn't calculated. Correlations that make electrons heavier are left out."], "values": {"plasma_frequency_eV": 4.44, "rms_fermi_velocity_1e5_m_per_s": 7.81, "resistivity_times_mean_free_path_1e-16_ohm_m2": 21.2, "lowest_plasma_frequency_eV": 4.35, "highest_plasma_frequency_eV": 4.5, "resistivity_times_mean_free_path_along_best_axis_1e-16_ohm_m2": 20.6, "resistivity_times_mean_free_path_along_worst_axis_1e-16_ohm_m2": 21.8}, "structure": {"cell": {"a": 4.955, "b": 7.025, "c": 14.896}, "sites": [["Ca", "4g", 0, 0.2474, 0], ["Ca", "8l", 0, 0.2512, 0.3319], ["Pd", "2b", 0, 0.5, 0.5], ["Pd", "4i", 0, 0, 0.1662], ["Pd", "4j", 0.5, 0, 0.3353], ["Cu", "2c", 0.5, 0.5, 0]], "relaxed_in": "r²SCAN", "starting_structure": "a calculated one from the Alexandria database"}, "ground_state": {"method": "r²SCAN", "program": "dft", "energy_above_hull_meV_per_atom": 48, "magnetic_order": "none"}, "notes_on_the_results": {"notes": ["The plasma frequency is 4.50 eV along a, 4.46 along c and 4.35 along b, with a root mean square of 4.44. On their own k-mesh, these sums have 0.27 states per eV and atom at the Fermi level.", "The resistivity times λ is 20.6 × 10⁻¹⁶ Ω m² along b, 21.2 along a and 21.8 along c, with a harmonic mean of 21.2."]}, "run_times": {"this_property": ["r²SCAN single point with band energies, 20 runs (12 atoms, 200 k-points): from 12 s (bands at 65 k-points) to 44 s (bands at 809 k-points) on 16 vCPUs (AMD EPYC), summing to 10 min.", "BoltzTraP2, band interpolation and Boltzmann transport, 5 runs (12 atoms, 7 bands): from 7 s (65 irreducible k-points) to 33 s (2,428 irreducible k-points) on 4 vCPUs (Intel Xeon), summing to 73 s.", "BoltzTraP2, band interpolation and Boltzmann transport (12 atoms, 7 bands, 7,201 irreducible k-points): 4.0 min on 32 vCPUs (AMD EPYC).", "Together these used 4.9 vCPU-hours."]}}